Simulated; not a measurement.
{"series": "The ions of NbO(OH)ₙ, in the gas", "what_changes": "the number of OH ligands, n", "about": "These values are gathered from the members' own records, and the series may have further members that aren't given here. A pair of members is compared in the methods that have both. The methods disagree on it if two put it in opposite orders, each by more than any stated margin, and it's otherwise too close to tell if one is within that margin. Signs are counted likewise. A percentage is null where the mean size is within the margin. Agreement between methods doesn't show that they're right.", "quantities": [{"quantity": "the vertical ionisation energy, in eV", "methods_and_checks": ["Single points in PySCF, in a triple-zeta basis with diffuse functions (quadruple zeta for CCSD(T)), on ωB97X-D3(BJ) structures, with a shared spin–orbit shift and, unless the value is vertical, zero-point energy. A member may never have been made. The check that follows covers only the members that are marked as within it. On 24 measured vertical ionisation energies of transition metals' compounds (d⁰ and d¹⁰ halides and oxides, metallocenes and two carbonyls), ωB97M-V is off by a mean of 0.22 eV (2.3%), which passes the limit of 5% that was set beforehand, as do its trends."], "members": [{"member": "NbO", "ωB97M-V": 7.02, "PBE0-D3(BJ)": 7.31, "r²SCAN-D4": 7.48, "B2GP-PLYP-D3(BJ)": 7.1, "CCSD(T)": 7.18}, {"member": "NbO(OH)", "ωB97M-V": 7.43, "PBE0-D3(BJ)": 7.52, "r²SCAN-D4": 7.47, "B2GP-PLYP-D3(BJ)": 7.32, "CCSD(T)": 7.37}, {"member": "NbO(OH)2", "ωB97M-V": 7.99, "PBE0-D3(BJ)": 7.99, "r²SCAN-D4": 7.88, "B2GP-PLYP-D3(BJ)": 7.82, "CCSD(T)": 7.94}, {"member": "NbO(OH)3", "ωB97M-V": 11.8, "PBE0-D3(BJ)": 11.35, "r²SCAN-D4": 11.0, "B2GP-PLYP-D3(BJ)": 11.64, "CCSD(T)": 11.78}], "agreement": {"margin": 0.05, "all methods": {"on_each_member's_sign": {"agree": 4, "disagree": 0}, "on_each_pair's_order": {"agree": 5, "disagree": 0, "too_close_to_tell": 1}}, "PBE0-D3(BJ) against ωB97M-V": {"on_each_member's_sign": {"agree": 4, "disagree": 0}, "on_each_pair's_order": {"agree": 6, "disagree": 0}, "mean_difference": -0.0175, "mean_absolute_difference_as_percent_of_the_mean_size": 2.4, "mean_absolute_difference_in_changes_between_members_as_percent_of_their_mean_size": 15.5}, "r²SCAN-D4 against ωB97M-V": {"on_each_member's_sign": {"agree": 4, "disagree": 0}, "on_each_pair's_order": {"agree": 5, "disagree": 0, "too_close_to_tell": 1}, "mean_difference": -0.103, "mean_absolute_difference_as_percent_of_the_mean_size": 4.1, "mean_absolute_difference_in_changes_between_members_as_percent_of_their_mean_size": 26.4}, "B2GP-PLYP-D3(BJ) against ωB97M-V": {"on_each_member's_sign": {"agree": 4, "disagree": 0}, "on_each_pair's_order": {"agree": 6, "disagree": 0}, "mean_difference": -0.09, "mean_absolute_difference_as_percent_of_the_mean_size": 1.5, "mean_absolute_difference_in_changes_between_members_as_percent_of_their_mean_size": 5.4}, "CCSD(T) against ωB97M-V": {"on_each_member's_sign": {"agree": 4, "disagree": 0}, "on_each_pair's_order": {"agree": 6, "disagree": 0}, "mean_difference": 0.0075, "mean_absolute_difference_as_percent_of_the_mean_size": 0.8, "mean_absolute_difference_in_changes_between_members_as_percent_of_their_mean_size": 4.6}}}, {"quantity": "the adiabatic ionisation energy, in eV", "methods_and_checks": ["Single points in PySCF, in a triple-zeta basis with diffuse functions (quadruple zeta for CCSD(T)), on ωB97X-D3(BJ) structures, with a shared spin–orbit shift and, unless the value is vertical, zero-point energy. A member may never have been made. Each ion has the lowest form that any start reached. Other isomers weren't searched for, and may lie lower. The check that follows covers only the members that are marked as within it. On 23 measured adiabatic ionisation energies of transition metals' compounds (small oxides, carbonyls, Cp compounds and three monofluorides), ωB97M-V is off by a mean of 0.22 eV (2.9%), which passes the limit of 5% that was set beforehand, as do its trends."], "members": [{"member": "NbO", "note": "It's within the check.", "ωB97M-V": 6.98, "PBE0-D3(BJ)": 7.26, "r²SCAN-D4": 7.47, "B2GP-PLYP-D3(BJ)": 7.11, "CCSD(T)": 7.18}, {"member": "NbO(OH)", "ωB97M-V": 7.29, "PBE0-D3(BJ)": 7.35, "r²SCAN-D4": 7.32, "B2GP-PLYP-D3(BJ)": 7.21, "CCSD(T)": 7.26}, {"member": "NbO(OH)2", "ωB97M-V": 7.66, "PBE0-D3(BJ)": 7.62, "r²SCAN-D4": 7.55, "B2GP-PLYP-D3(BJ)": 7.55, "CCSD(T)": 7.65}, {"member": "NbO(OH)3", "ωB97M-V": 10.3, "PBE0-D3(BJ)": 10.19, "r²SCAN-D4": 10.16, "B2GP-PLYP-D3(BJ)": 10.54, "CCSD(T)": 10.58}], "agreement": {"margin": 0.05, "all methods": {"on_each_member's_sign": {"agree": 4, "disagree": 0}, "on_each_pair's_order": {"agree": 5, "disagree": 1}}, "PBE0-D3(BJ) against ωB97M-V": {"on_each_member's_sign": {"agree": 4, "disagree": 0}, "on_each_pair's_order": {"agree": 6, "disagree": 0}, "mean_difference": 0.0475, "mean_absolute_difference_as_percent_of_the_mean_size": 1.5, "mean_absolute_difference_in_changes_between_members_as_percent_of_their_mean_size": 12.3}, "r²SCAN-D4 against ωB97M-V": {"on_each_member's_sign": {"agree": 4, "disagree": 0}, "on_each_pair's_order": {"agree": 5, "disagree": 1}, "mean_difference": 0.0675, "mean_absolute_difference_as_percent_of_the_mean_size": 2.4, "mean_absolute_difference_in_changes_between_members_as_percent_of_their_mean_size": 19.7}, "B2GP-PLYP-D3(BJ) against ωB97M-V": {"on_each_member's_sign": {"agree": 4, "disagree": 0}, "on_each_pair's_order": {"agree": 6, "disagree": 0}, "mean_difference": 0.045, "mean_absolute_difference_as_percent_of_the_mean_size": 1.7, "mean_absolute_difference_in_changes_between_members_as_percent_of_their_mean_size": 12.2}, "CCSD(T) against ωB97M-V": {"on_each_member's_sign": {"agree": 4, "disagree": 0}, "on_each_pair's_order": {"agree": 6, "disagree": 0}, "mean_difference": 0.11, "mean_absolute_difference_as_percent_of_the_mean_size": 1.6, "mean_absolute_difference_in_changes_between_members_as_percent_of_their_mean_size": 11.0}}}, {"quantity": "the adiabatic electron affinity, in eV", "methods_and_checks": ["Single points in PySCF, in a triple-zeta basis with diffuse functions (quadruple zeta for CCSD(T)), on ωB97X-D3(BJ) structures, with a shared spin–orbit shift and, unless the value is vertical, zero-point energy. A member may never have been made. Each ion has the lowest form that any start reached. Other isomers weren't searched for, and may lie lower. The check that follows covers only the members that are marked as within it. On 36 measured adiabatic electron affinities of transition metals' compounds (mostly oxides and carbonyls, with only two halides), ωB97M-V is off by a mean of 0.20 eV (9.8%), which passes the limit of 12% that was set beforehand, as do its trends."], "members": [{"member": "NbO", "note": "It's within the check. In the reference determinant of B2GP-PLYP-D3(BJ), NbO⁻ is a mixture of spins (⟨S²⟩ is 2.24, against 2.00 for a pure triplet), which makes B2GP-PLYP-D3(BJ) less sure.", "ωB97M-V": 1.16, "PBE0-D3(BJ)": 0.93, "r²SCAN-D4": 0.87, "B2GP-PLYP-D3(BJ)": 1.02, "CCSD(T)": 1.26}, {"member": "NbO(OH)", "note": "The doublet of NbO(OH)⁻ lies too close to its quartet to be sure of its spin.", "ωB97M-V": 1.07, "PBE0-D3(BJ)": 1.1, "r²SCAN-D4": 1.06, "B2GP-PLYP-D3(BJ)": 0.99, "CCSD(T)": 1.13}, {"member": "NbO(OH)2", "ωB97M-V": 0.96, "PBE0-D3(BJ)": 0.83, "r²SCAN-D4": 0.78, "B2GP-PLYP-D3(BJ)": 0.94, "CCSD(T)": 1.06}, {"member": "NbO(OH)3", "ωB97M-V": 0.23, "PBE0-D3(BJ)": 0.15, "r²SCAN-D4": 0.12, "B2GP-PLYP-D3(BJ)": 0.07, "CCSD(T)": 0.18}], "agreement": {"margin": 0.05, "all methods": {"on_each_member's_sign": {"agree": 4, "disagree": 0}, "on_each_pair's_order": {"agree": 4, "disagree": 1, "too_close_to_tell": 1}}, "PBE0-D3(BJ) against ωB97M-V": {"on_each_member's_sign": {"agree": 4, "disagree": 0}, "on_each_pair's_order": {"agree": 5, "disagree": 1}, "mean_difference": -0.102, "mean_absolute_difference_as_percent_of_the_mean_size": 13.7, "mean_absolute_difference_in_changes_between_members_as_percent_of_their_mean_size": 28.6}, "r²SCAN-D4 against ωB97M-V": {"on_each_member's_sign": {"agree": 4, "disagree": 0}, "on_each_pair's_order": {"agree": 5, "disagree": 1}, "mean_difference": -0.147, "mean_absolute_difference_as_percent_of_the_mean_size": 17.3, "mean_absolute_difference_in_changes_between_members_as_percent_of_their_mean_size": 31.4}, "B2GP-PLYP-D3(BJ) against ωB97M-V": {"on_each_member's_sign": {"agree": 4, "disagree": 0}, "on_each_pair's_order": {"agree": 4, "disagree": 0, "too_close_to_tell": 2}, "mean_difference": -0.1, "mean_absolute_difference_as_percent_of_the_mean_size": 11.7, "mean_absolute_difference_in_changes_between_members_as_percent_of_their_mean_size": 16.6}, "CCSD(T) against ωB97M-V": {"on_each_member's_sign": {"agree": 4, "disagree": 0}, "on_each_pair's_order": {"agree": 6, "disagree": 0}, "mean_difference": 0.0525, "mean_absolute_difference_as_percent_of_the_mean_size": 9.1, "mean_absolute_difference_in_changes_between_members_as_percent_of_their_mean_size": 16.9}}}, {"quantity": "the peak of the total cross section for ionisation by electrons, in Å²", "methods_and_checks": ["The binary-encounter-Bethe (BEB) model, on PySCF's Hartree–Fock orbitals with its threshold moved to DFT's ionisation energy, or on G₀W₀'s levels from ωB97X-D3(BJ). Both have core potentials beyond Ne. On 1 measured peak cross section of a transition metal's compound, BEB on Hartree–Fock's levels is off by 0.30 Å² (2.0%), but that is too few to judge."], "members": [{"member": "NbO", "BEB on Hartree–Fock's levels": 6.87, "BEB on G₀W₀'s levels": 7.9}, {"member": "NbO(OH)", "BEB on Hartree–Fock's levels": 8.07, "BEB on G₀W₀'s levels": 9.35}, {"member": "NbO(OH)2", "BEB on Hartree–Fock's levels": 8.95, "BEB on G₀W₀'s levels": 10.6}, {"member": "NbO(OH)3", "BEB on Hartree–Fock's levels": 10.5, "BEB on G₀W₀'s levels": 12.1}], "agreement": {"BEB on G₀W₀'s levels against BEB on Hartree–Fock's levels": {"on_each_member's_sign": {"agree": 4, "disagree": 0}, "on_each_pair's_order": {"agree": 6, "disagree": 0}, "mean_difference": 1.39, "mean_absolute_difference_as_percent_of_the_mean_size": 16.2, "mean_absolute_difference_in_changes_between_members_as_percent_of_their_mean_size": 18.5}}}, {"quantity": "the mean static electronic polarisability, in Å³", "methods_and_checks": ["ωB97M-V without its VV10 term, in PySCF, with all electrons in x2c-TZVPPall and diffuse functions. The polarisability is the electronic part alone, from the dipole in small static fields. The check that follows covers only the members that are marked as within it. On 16 measured polarisabilities (of hydrides, halides, three metallocenes and OsO4), ωB97M-V is off by a mean of 0.31 Å³ (3.6%), which passes the limit of 6% that was set beforehand, as do its trends."], "members": [{"member": "NbO", "ωB97M-V": 15.2}, {"member": "NbO(OH)", "ωB97M-V": 10.2}, {"member": "NbO(OH)2", "ωB97M-V": 7.99}, {"member": "NbO(OH)3", "ωB97M-V": 8.06}]}]}